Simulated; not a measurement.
{"formula": "LiPtTeO6", "space_group": "P-31c", "property": "magnetocrystalline anisotropy and orbital moments", "method": {"name": "r²SCAN with spin–orbit coupling, by second variation with a local stand-in for r²SCAN's exchange–correlation kernel in the spins' response", "program": "dft", "known_error": "On 20 ferromagnetic metals in our tests, given their measured structures and orders, it had the measured easy direction for 15 and the anisotropy constant within a factor of two for 10, but another order can reverse its sign."}, "notes": ["These values belong to the calculated collinear order, which may well not be the real one, and another order would have others.", "The finest k-mesh has 1,568 points, with 120 empty bands and a smearing of 0.1 eV.", "The remaining notes are on the crystal's structure and ground state.", "Without a U, r²SCAN can turn an insulating oxide or halide with moments into a metal.", "r²SCAN can give a metal moments that are too large, or that the real one lacks, and can choose the wrong order."], "structure": {"cell": {"a": 5.152, "c": 9.054}, "sites": [["Li", "2b", 0, 0, 0], ["Pt", "2c", "1/3", "2/3", 0.25], ["Te", "2d", "2/3", "1/3", 0.25], ["O", "12i", 0.0049, 0.3579, 0.6346]], "relaxed_in": "r²SCAN", "starting_structure": "a calculated one from the Alexandria database"}, "values": {"anisotropy_constant_MJ_per_m3": null}, "ground_state": {"method": "r²SCAN", "program": "dft", "energy_above_hull_meV_per_atom": 71, "magnetic_order": "ferromagnetic"}, "notes_on_the_results": {"notes": ["None of the figures below is given as a value, since it is an oxide or a halide that comes out as a metal, which is often false and then spoils the anisotropy.", "Spin–orbit coupling is added to the collinear state by second variation. In r²SCAN the spin moments within atomic spheres are Pt 0.24, O 0.11 μB. The net spin moment gives μ₀M = 0.11 T.", "The spins come out lying in the plane at right angles to [0 −0.02 1]. Along [0 −0.02 1] they cost 4.55 meV per magnetic atom more, so K = −7.00 MJ/m³, to within about 0.77 from the k-points and their smearing. The order has less symmetry than the crystal, and these directions are for one of its domains.", "Orbital moments within atomic spheres, in second variation, with the spins along [0 −0.02 1] and then along [0 1 0.01], and positive where parallel to the atom's spin: Pt 0.037 and 0.128; O 0.002 and 0.007 μB.", "The remaining notes are on the crystal's structure and ground state.", "Spin–orbit coupling takes the ground state's density of states at the Fermi level from 0.40 to 0.54 per eV per atom."]}, "run_times": {"this_property": ["r²SCAN single point with force-theorem magnetic anisotropy, 2 runs (18 atoms, 196 k-points, spin-polarised): 87 s and 5.6 min (1,568-point k-mesh for the non-self-consistent bands) on 16 vCPUs (Intel Xeon).", "pymatgen, Ewald sums of magnetic dipoles: 1 s on 4 vCPUs (Intel Xeon).", "Together these used 1.9 vCPU-hours."]}}